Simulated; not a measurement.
{"property": "binding energies and charge levels of a defect pair", "host": "α-Al₂O₃", "formula": "Al2O3", "space_group": "R-3c", "defect": "Y on a site of Al next to an interstitial O", "symbol": "Y_Al–O_i", "method": "The defects' values and the gaps are calculated by DFT, and not measured. The main ones are the hybrid HSE06's, with PBE0's and r²SCAN's beside them where those were obtained. The program is the DFT code, a plane-wave PAW code, at 420 eV, with one mean-value k-point in each supercell. In every functional the cell is held at r²SCAN's lattice, and the host's sites and the distances between them are r²SCAN's. At each charge r²SCAN relaxed many starts in the small cell (sites, bonds made or broken, spins and random moves), and the best of those in the main cell. HSE06 then relaxed the best few at the charges that might be stable, with further starts where a carrier might settle on one atom. PBE0, whose gap is wider, relaxed HSE06's lowest states again. Charged cells have Kumagai and Oba's correction (Phys. Rev. B 89, 195205), by our own code, with the static permittivity. Band edges are the perfect crystal's in the same functional, a hybrid's from a coarse mesh plus r²SCAN's change to a fine one, and they aren't shifted to the measured gap. As a check of the size, r²SCAN's lowest structures were relaxed again in the large cell. There is no spin–orbit coupling, dispersion term or vibrational energy. Each run's spin is collinear and fixed. Open shells with no net spin were tried only on dangling bonds in a covalent crystal, or where some moments had turned over by themselves. Holes on separate anions were mostly tried only with parallel spins, so their net spin is undecided.", "known_error": "Against 60 measured levels of pairs, most of them in Si and none a deep one in an oxide, this method's HSE06 missed by 0.09 eV on average and by at most 0.42, so close levels or spins may be in the wrong order, and 14 of the 60 came out metastable or at or beyond a band's edge. Against 18 measured binding energies HSE06 missed by 0.21 eV on average and by at most 0.74, nearly always binding too strongly. Other functionals' values weren't checked against measurements. Levels in wide-gap oxides and nitrides are probably less sure, since they move with the share of exact exchange. The large cell moved about 95% of r²SCAN's levels and bindings by 0.09 eV or less, though it tends to move a layered host's further. Searching 61 defects again, with three times the random moves, found a lower state in HSE06 for 5 of them, by 0.2 to 0.5 eV, and at 7 of 183 stable charges.", "definitions": "The two parts are nearest neighbours of their kinds of site, and an interstitial lies beside its partner or on an atom beside it. A binding energy is the separate parts' energy less the pair's, so it's positive where they attract. At a fixed charge the parts share it in the cheapest way that their counted states allow, which may leave a hole (h⁺) or an electron (e⁻) to the crystal. At a given Fermi level each has its own stable charge, and electrons come and go at that level. A neutral defect is the lowest of its neutral state and its charged ones with their carriers given to the crystal, at the band's edge or self-trapped. Each charge has the lowest sites, shape and spin that were found for it, so a level may join states on unlike sites. Levels are thermodynamic. Stable charges, structures and unlabelled values are HSE06's. A level at or just beyond an edge is of a localised state, and may lie inside the real gap, above all where HSE06's is too narrow. Another functional's values are for the same charges, from its own valence band, and may lie outside its own gap. They're left out where no such state was obtained in it, or its lowest isn't counted. A state isn't counted if a carrier has over 30% of its weight spread on the far half of the atoms, so shallow, hydrogen-like levels are missing, and such a donor or acceptor shows as charged across the gap. Nor is one in which the host breaks down at an extreme charge, by joining its anions with more holes than the parts bring or by further atoms leaving their sites, though most that have a milder charge's shape do count, as do most pairs with v_O at +2. Such states weren't searched in full. A state's energy is its cell's less the perfect cell's, with its electrons exchanged at the valence band's top and no reservoir for its atoms. Its nearest atoms are in Å from its middle. An atom's moment is the spin in its share of the cell, which can be a neighbour's dangling bond's. A small v is a vacancy.", "notes_with_values_in_HSE06_unless_they_name_another_method": ["Some of these results are doubtful; see the notes after them."], "band_gap_eV": {"HSE06": 8.11, "PBE0": 8.86, "r2SCAN": 7.14}, "binding_energies": {"at_fixed_charge": [{"reaction": "Y_Al(+1) + O_i(+1) → Y_Al–O_i(+2)", "binding_eV": {"HSE06": 0.42, "PBE0": 0.43, "r2SCAN": 0.34, "r2SCAN_in_the_large_cell": 0.39}}, {"reaction": "Y_Al(0) + O_i(+1) → Y_Al–O_i(+1)", "binding_eV": {"HSE06": 0.6, "PBE0": 0.6, "r2SCAN": 0.64, "r2SCAN_in_the_large_cell": 0.65}}, {"reaction": "Y_Al(0) + O_i(0) → Y_Al–O_i(0)", "binding_eV": {"HSE06": 0.64, "PBE0": 0.64, "r2SCAN": 0.59, "r2SCAN_in_the_large_cell": 0.63}}, {"reaction": "Y_Al(0) + O_i(-2) → Y_Al–O_i(-2)", "binding_eV": {"HSE06": 0.87, "PBE0": 0.87, "r2SCAN": 0.87, "r2SCAN_in_the_large_cell": 0.88}}], "by_fermi_level_in_HSE06": [{"fermi_level": "the valence band's top", "reaction": "Y_Al(+1) + O_i(+2) + e⁻ → Y_Al–O_i(+2)", "binding_eV": {"HSE06": 0.33}}, {"fermi_level": "mid-gap", "reaction": "Y_Al(0) + O_i(0) → Y_Al–O_i(0)", "binding_eV": {"HSE06": 0.64}}, {"fermi_level": "the conduction band's bottom", "reaction": "Y_Al(0) + O_i(-2) → Y_Al–O_i(-2)", "binding_eV": {"HSE06": 0.87}}], "between_neutral_defects_in_HSE06": {"binding_eV": {"HSE06": 0.64}, "with_their_carriers_in_the_crystal": []}}, "stable_charges_in_HSE06": [2, 1, 0, -2], "charge_transition_levels": [{"transition": "(+2/+1)", "above_valence_band_eV": {"HSE06": 0.24, "PBE0": 0.62, "r2SCAN": -0.37, "r2SCAN_in_the_large_cell": -0.33}, "below_conduction_band_in_HSE06_eV": 7.87}, {"transition": "(+1/0)", "above_valence_band_eV": {"HSE06": 1.18, "PBE0": 1.56, "r2SCAN": 0.6, "r2SCAN_in_the_large_cell": 0.58}, "below_conduction_band_in_HSE06_eV": 6.92}, {"transition": "(0/-2)", "above_valence_band_eV": {"HSE06": 4.15, "PBE0": 4.53, "r2SCAN": 3.3, "r2SCAN_in_the_large_cell": 3.32}, "below_conduction_band_in_HSE06_eV": 3.96}], "levels_of_metastable_charges_between": [{"transition": "(0/-1)", "above_valence_band_eV": {"HSE06": 4.27, "r2SCAN": 3.25}, "below_conduction_band_in_HSE06_eV": 3.83}, {"transition": "(-1/-2)", "above_valence_band_eV": {"HSE06": 4.03, "r2SCAN": 3.34}, "below_conduction_band_in_HSE06_eV": 4.08}], "parts_alone": {"Y_Al": {"stable_charges_in_HSE06": [1, 0], "charge_transition_levels": [{"transition": "(+1/0)", "above_valence_band_eV": {"HSE06": 0.41, "PBE0": 0.79, "r2SCAN": -0.07, "r2SCAN_in_the_large_cell": -0.07}, "below_conduction_band_in_HSE06_eV": 7.7}], "levels_at_or_just_beyond_an_edge_in_HSE06": [{"transition": "(0/-1)", "above_valence_band_eV": {"HSE06": 8.36, "PBE0": 8.76, "r2SCAN": 7.53, "r2SCAN_in_the_large_cell": 7.52}, "below_conduction_band_in_HSE06_eV": -0.26, "below_conduction_band_in_PBE0_eV": 0.1}]}, "O_i": {"stable_charges_in_HSE06": [2, 1, 0, -2], "charge_transition_levels": [{"transition": "(+2/+1)", "above_valence_band_eV": {"HSE06": 0.1, "PBE0": 0.47, "r2SCAN": -0.36, "r2SCAN_in_the_large_cell": -0.35}, "below_conduction_band_in_HSE06_eV": 8.01}, {"transition": "(+1/0)", "above_valence_band_eV": {"HSE06": 1.23, "PBE0": 1.6, "r2SCAN": 0.55, "r2SCAN_in_the_large_cell": 0.56}, "below_conduction_band_in_HSE06_eV": 6.88}, {"transition": "(0/-2)", "above_valence_band_eV": {"HSE06": 4.26, "PBE0": 4.64, "r2SCAN": 3.44, "r2SCAN_in_the_large_cell": 3.44}, "below_conduction_band_in_HSE06_eV": 3.84}], "levels_of_metastable_charges_between": [{"transition": "(0/-1)", "above_valence_band_eV": {"HSE06": 4.68, "PBE0": 5.07, "r2SCAN": 3.72, "r2SCAN_in_the_large_cell": 3.72}, "below_conduction_band_in_HSE06_eV": 3.42}, {"transition": "(-1/-2)", "above_valence_band_eV": {"HSE06": 3.84, "PBE0": 4.22, "r2SCAN": 3.16, "r2SCAN_in_the_large_cell": 3.16}, "below_conduction_band_in_HSE06_eV": 4.27}]}}, "states": [{"method": "HSE06", "charge": 2, "stable_for_fermi_levels_eV": [0.0, 0.24], "net_spin_μB": 2, "structure": "One O lies between the sites, with 1 O at 1.37 Å, 1 Al at 1.81 Å and 1 Y at 2.37 Å. One Y lies 0.37 Å from a 6-fold site of Al, with 8 O at 2.07 to 2.96 Å. Those two atoms are 2.37 Å apart. Of the host's other atoms, these have drawn apart: Al–O from 1.86 to 2.54 Å. Its largest moments, in μB, are 0.67 on O, 0.56 on O, 0.29 on O and 0.22 on O.", "energy_eV": {"HSE06": -3874.89}, "of_which_Kumagai_Oba_correction_eV": 1.039, "nearest_atoms": ["O -0.81 -0.87 -0.05", "Y 0.81 0.87 0.05", "O -0.42 -2.14 -0.40", "Al -1.77 -0.26 -1.46", "O 1.96 2.50 -0.48", "O 0.17 -0.60 1.77", "O 1.76 -0.90 -0.47", "O -1.28 1.28 -0.56", "O 0.10 2.16 1.77", "O 2.37 0.91 1.75", "Al 1.06 -2.10 0.91", "O -3.27 -0.55 -0.49", "O -2.22 -2.02 1.73", "O -3.12 2.36 -0.25"], "next_state_found": {"method": "HSE06", "higher_by_eV": {"HSE06": 0.13}, "net_spin_μB": 2, "structure": "One Y lies 0.43 Å from a 6-fold site of Al, with 10 O at 2.03 to 2.99 Å. One O lies 0.87 Å from a 4-fold site of O, with 1 O at 1.31 Å, 1 Al at 1.80 Å and 1 Y at 2.40 Å. Those two atoms are 2.40 Å apart. Of the host's other atoms, these have drawn apart: Al–O from 1.86 to 2.50 Å. Its largest moments, in μB, are 0.68 on O, 0.50 on O, 0.29 on O and 0.17 on O."}}, {"method": "HSE06", "charge": 1, "stable_for_fermi_levels_eV": [0.24, 1.18], "net_spin_μB": 1, "structure": "One Y lies 0.40 Å from a 6-fold site of Al, with 10 O at 2.02 to 3.05 Å. One O lies 0.86 Å from a 4-fold site of O, with 1 O at 1.31 Å, 1 Al at 1.79 Å and 1 Y at 2.45 Å. Those two atoms are 2.45 Å apart. Of the host's other atoms, these have drawn apart: Al–O from 1.86 to 2.52 Å. Its largest moments, in μB, are 0.50 on O and 0.29 on O.", "energy_eV": {"HSE06": -3874.654}, "of_which_Kumagai_Oba_correction_eV": 0.37, "nearest_atoms": ["O -0.79 -0.64 0.69", "Y 0.79 0.64 -0.69", "O 0.41 -0.91 1.16", "Al -1.94 -0.72 2.05", "O 1.82 2.32 -1.17", "O 1.62 -1.18 -1.21", "O -1.23 0.76 -1.19", "O 2.25 0.67 1.10", "O -0.05 1.85 1.10", "O -2.45 -2.23 1.07", "O -2.70 0.68 1.08", "O -0.68 -2.17 -1.18", "Al 0.89 -2.39 0.06"], "next_state_found": {"method": "HSE06", "higher_by_eV": {"HSE06": 0.22}, "net_spin_μB": 1, "structure": "One O lies between the sites, with 1 O at 1.37 Å, 1 Al at 1.81 Å and 1 Y at 2.42 Å. One Y lies 0.33 Å from a 6-fold site of Al, with 8 O at 2.07 to 3.02 Å. Those two atoms are 2.42 Å apart. Of the host's other atoms, these have drawn apart: Al–O from 1.86 to 2.56 Å. Its largest moments, in μB, are 0.53 on O and 0.31 on O."}}, {"method": "HSE06", "charge": 0, "stable_for_fermi_levels_eV": [1.18, 4.15], "net_spin_μB": 0, "structure": "One Y lies on a 6-fold site of Al, with 7 O at 2.07 to 2.37 Å. One O lies between the sites, with 1 O at 1.39 Å, 1 Al at 1.72 Å and 1 Y at 2.37 Å. Those two atoms are 2.37 Å apart. Of the host's other atoms, these have drawn apart: Al–O from 1.86 to 2.60 Å.", "energy_eV": {"HSE06": -3873.472}, "of_which_Kumagai_Oba_correction_eV": 0, "nearest_atoms": ["Y -1.14 0.27 0.15", "O 1.14 -0.27 -0.15", "O 2.04 0.76 -0.41", "Al 1.03 -1.40 -1.45", "O -0.14 1.98 -0.48", "O -0.57 -1.60 -0.56", "O -3.16 0.42 -0.48", "O 0.26 0.47 1.91", "O -1.99 -1.05 1.78", "O -2.06 1.61 1.80", "Al 1.19 1.86 0.97", "O 2.04 -2.60 -0.50", "O 2.78 -0.93 1.73", "O 0.34 0.18 -2.57"], "next_state_found": {"method": "HSE06", "higher_by_eV": {"HSE06": 0.03}, "net_spin_μB": 0, "structure": "One Y lies on a 6-fold site of Al, with 7 O at 2.07 to 2.31 Å. One O lies 0.85 Å from a 4-fold site of O, with 1 O at 1.41 Å, 1 Al at 1.74 Å and 1 Y at 2.22 Å. Those two atoms are 2.22 Å apart. Of the host's other atoms, these have drawn apart: Al–O from 1.86 to 2.50 Å."}}, {"method": "HSE06", "charge": -1, "stable_for_fermi_levels_eV": null, "net_spin_μB": 1, "structure": "One Y lies on a 6-fold site of Al, with 7 O at 2.08 to 2.30 Å. One O lies between the sites, with 3 Al at 1.85 to 2.32 Å, 3 O at 1.86 to 2.40 Å and 1 Y at 2.18 Å. Those two atoms are 2.18 Å apart. Of the host's other atoms, these have drawn apart: O–Al from 1.97 to 2.68 Å. Its largest moments, in μB, are 0.51 on O and 0.43 on O.", "energy_eV": {"HSE06": -3869.198}, "of_which_Kumagai_Oba_correction_eV": -0.049}, {"method": "HSE06", "charge": -2, "stable_for_fermi_levels_eV": [4.15, 8.11], "net_spin_μB": 0, "structure": "One O lies between the sites, with 3 Al at 1.85 to 1.96 Å, 1 Y at 2.12 Å and 3 O at 2.15 to 2.40 Å. One Y lies on a 6-fold site of Al, with 7 O at 2.10 to 2.29 Å. One O lies between the sites, with 3 Al at 1.82 to 1.91 Å, 1 Y at 2.10 Å and 4 O at 2.18 to 2.31 Å. A 4-fold site of O is empty, 1.13 Å from the O, 1.74 Å from the Y and 1.20 Å from the O.", "energy_eV": {"HSE06": -3865.173}, "of_which_Kumagai_Oba_correction_eV": 0.175, "nearest_atoms": ["O 0.14 0.93 0.77", "Y -0.53 -1.07 0.56", "O 0.04 -0.12 -1.22", "Al -0.49 1.62 -0.82", "Al 1.79 0.21 -1.56", "Al 1.84 0.38 1.32", "Al -0.48 -0.96 -2.85", "Al -0.45 1.52 2.55", "O -2.51 -0.98 -0.18", "O 0.32 -2.85 -0.19", "O 1.33 1.89 2.28", "O 1.30 -1.39 -2.45", "O 0.98 -1.06 2.20", "O -1.63 0.44 -2.59", "O -1.29 -2.50 2.16", "O -1.55 0.08 2.26", "O 0.91 1.72 -2.31", "O 2.44 -0.98 -0.12", "O 0.21 3.22 -0.12", "O 2.51 1.53 -0.10"], "next_state_found": {"method": "HSE06", "higher_by_eV": {"HSE06": 0.39}, "net_spin_μB": 0, "structure": "One O lies between the sites, with 3 Al at 1.80 to 1.97 Å, 3 O at 2.11 to 2.27 Å and 1 Y at 2.20 Å. One Y lies on a 6-fold site of Al, with 7 O at 2.10 to 2.31 Å. Those two atoms are 2.20 Å apart."}}, {"method": "HSE06", "charge": -3, "stable_for_fermi_levels_eV": null, "net_spin_μB": 1, "structure": "One O lies between the sites, with 3 Al at 1.80 to 1.99 Å, 1 Y at 2.15 Å and 1 O at 2.16 Å. One Y lies on a 6-fold site of Al, with 7 O at 2.11 to 2.32 Å and 1 Al at 2.72 Å. One O lies between the sites, with 3 Al at 1.84 to 1.86 Å, 1 Y at 2.11 Å and 4 O at 2.21 to 2.35 Å. A 4-fold site of O is empty, 1.29 Å from the O, 1.67 Å from the Y and 1.23 Å from the O. Its largest moments, in μB, are 0.28 on Al and 0.19 on Y.", "energy_eV": {"HSE06": -3856.24}, "of_which_Kumagai_Oba_correction_eV": 0.765}], "search": {"charges_tried": [-4, -3, -2, -1, 0, 1, 2], "r2SCAN_relaxations_in_the_small_cell": 499, "r2SCAN_relaxations_in_the_main_cell": 53, "HSE06_relaxations": 40}, "host_crystal": {"lattice": "relaxed in r²SCAN", "primitive_cell_Å": ["-4.7587 0.0000 0.0000", "2.3794 -4.1212 0.0000", "-2.3794 1.3737 4.3315"], "atoms_Å": ["Al -4.7587 0.0000 1.9243", "Al 0.0000 -2.7474 2.4072", "Al -2.3794 -1.3737 0.2415", "Al -2.3794 -1.3737 4.0901", "O -3.3008 0.0000 3.2487", "O -1.4579 -2.7474 1.0829", "O -3.1083 -2.8586 3.2487", "O -1.6504 0.1112 1.0829", "O -0.7289 -1.2626 3.2487", "O -4.0298 -1.4849 1.0829"], "static_permittivity_in_r2SCAN_xx_yy_zz": [9.3, 9.3, 11.3], "supercells": {"small": {"atoms": 80, "nearest_image_Å": 9.5}, "main": {"atoms": 190, "nearest_image_Å": 12.7, "matrix": [[-2, -3, -1], [0, 2, -1], [3, 0, -1]], "k_point": [0.23, -0.23, -0.25]}, "large": {"atoms": 380, "nearest_image_Å": 16.1}}}, "notes_on_the_results": {"notes_with_values_in_HSE06_unless_they_name_another_method": ["Y_Al–O_i(-2) was, in r²SCAN, 0.30 eV lower with its parts further apart, which isn't counted.", "Y_Al–O_i(-2) was, in HSE06, 0.29 eV lower with its parts further apart, which isn't counted.", "O_i(+2) has another spin within 0.1 eV, so its spin is undecided.", "O_i(+2) has a state in which atoms of the host have joined or left their sites to take the further holes, which isn't counted. It would lie under the less positive charges for a Fermi level below 0.34 eV. The state that is given lies 0.24 eV above it."]}, "run_times": ["search of many r²SCAN relaxations, four at a time, in the small cell, 11 runs (80 to 81 atoms): 672 to 1,819 s each on 16 vCPUs (AMD EPYC).", "r²SCAN relaxation, in the main cell, 54 runs: 32 to 222 s each on 8 vCPUs (AMD EPYC, Intel Xeon).", "HSE06 band edges, in the primitive cell (10 atoms): 9 s on 32 vCPUs (AMD EPYC).", "r²SCAN band edges, in the primitive cell, 2 runs (10 atoms): 8 to 29 s each on 32 vCPUs (AMD EPYC).", "HSE06 relaxation, in the main cell, 41 runs: 5 to 20 s each on one H100.", "r²SCAN relaxation, in the large cell: 32 s on 32 vCPUs (AMD EPYC).", "r²SCAN relaxation, in the large cell, 4 runs: 5 to 10 s each on one H100.", "PBE0 relaxation, in the main cell, 5 runs: 5 to 10 s each on one H100.", "PBE0 band edges, in the primitive cell (10 atoms): 10 s on 32 vCPUs (AMD EPYC)."]}